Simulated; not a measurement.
{"formula": "Hf2ZrCo2Si3", "space_group": "Cmcm", "property": "electric field gradients and quadrupole couplings", "method": {"name": "r²SCAN", "program": "dft", "known_error": "In our tests on 74 crystals, none a known magnet or with a U, 83 quadrupole couplings lay typically 10% from the measured ones, but small ones can be far off, and in four salts with nearly degenerate d orbitals Fe's Mössbauer splittings were mostly 1.6 to 3 times too large."}, "notes": ["The gradients are for atoms at rest. Vzz is the tensor's principal value of largest size. A coupling is the size of eQVzz/h, for the isotope's tabulated quadrupole moment Q (Stone, IAEA, INDC(NDS)-0833, 2021). A site's number counts its element's sites in the structure's order.", "Spin–orbit coupling is left out, which can move the gradients at and beside Hf. In our tests it moved some heavy elements' by next to nothing, and Bi's in Bi₂Se₃ by over half.", "The gradients are those of the magnetic state, whose order, uneven filling of the orbitals or slight distortion can give a site a gradient or an asymmetry that the structure's symmetry forbids. Where it makes a site's atoms differ, the largest is given. An NQR line leaves out the hyperfine field of that order, which would split it.", "The remaining notes are on the crystal's structure and ground state.", "r²SCAN puts the magnetic metals Cr, Fe and Co too low in energy beside many of their compounds, so one that has been made can seem unstable, most of all where that element is among its competing phases.", "r²SCAN can give a metal moments that are too large, or that the real one lacks, and can choose the wrong order."], "caution": "Some of these results are doubtful; see the notes after them.", "structure": {"cell": {"a": 3.823, "b": 9.909, "c": 12.83}, "sites": [["Hf", "8f", 0, 0.0771, 0.1156], ["Zr", "4c", 0, 0.3665, 0.25], ["Co", "8f", 0, 0.2207, 0.5795], ["Si", "4c", 0, 0.666, 0.25], ["Si", "8f", 0, 0.3895, 0.0423]], "relaxed_in": "r²SCAN", "starting_structure": "a calculated one, made by putting other elements into a structure from the Materials Project or the Crystallography Open Database and relaxing it with the learned potential PET-OMat"}, "values": {"sites": {"Hf": {"Vzz_1e21_V_per_m2": 7.68, "asymmetry": 0.48, "isotope": "177Hf", "quadrupole_coupling_size_MHz": 626, "highest_NQR_line_MHz": 131}, "Zr": {"Vzz_1e21_V_per_m2": -4.04, "asymmetry": 0.83, "isotope": "91Zr", "quadrupole_coupling_size_MHz": 17.2, "highest_NQR_line_MHz": 4.67}, "Co": {"Vzz_1e21_V_per_m2": 3.21, "asymmetry": 0.72, "Vzz_axis": "at 90° to its shortest bond (to Si)", "isotope": "59Co", "quadrupole_coupling_size_MHz": 32.6, "highest_NQR_line_MHz": 6.59}, "Si1": {"Vzz_1e21_V_per_m2": -1.54, "asymmetry": 0.07}, "Si2": {"Vzz_1e21_V_per_m2": 2.24, "asymmetry": 0.46}}}, "ground_state": {"method": "r²SCAN", "program": "dft", "energy_above_hull_meV_per_atom": 19, "magnetic_order": "ferromagnetic"}, "notes_on_the_results": {"notes": ["By Löwdin's projections, Co's d orbitals hold 7.96 electrons, and dxy + dx²−y² − (dxz + dyz)/2 − dz² is +0.08, with z along the axis of Vzz. These counts move charge from anions to cations, so they compare only between sites with like neighbours, and to about 0.03 electron. A positive imbalance makes Vzz more positive, but uneven p orbitals, which aren't counted, often outweigh it.", "At Hf, Zr, Si1 and Si2, a coarser mesh of k-points may change the gradient by up to a quarter, or by 0.04 × 10²¹ V/m² where it is small.", "Where the asymmetry is near 1, Vzz's sign and axis say little."]}, "run_times": {"this_property": ["r²SCAN single point with electric field gradients, 2 runs (16 atoms, spin-polarised): 1.8 min (450 k-points) and 3.0 min (882 k-points) on 16 vCPUs (AMD EPYC).", "r²SCAN single point (16 atoms, 480 k-points, spin-polarised): 2.4 min on 16 vCPUs (AMD EPYC).", "Together these used 1.9 vCPU-hours."]}}